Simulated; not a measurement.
{"formula": "Sr4Sb6O19", "space_group": "I23", "property": "relaxed structure and formation energy", "method": {"name": "r²SCAN", "program": "dft", "known_error": "On oxides and halides in our tests, it missed measured formation enthalpies by 0.07 eV per atom and volumes by 1% on average. Its competing phases and elements may have used any of our builds. Put on one zero, their energies agreed within 0.13 meV per atom in nine of ten, but about one magnetic run in fifty ended in another state."}, "notes": ["A learned potential took the relaxation's first steps, and DFT finished it. No distortion of lower symmetry was looked for, except any that an order of spins or orbitals brings, so the crystal may be unstable against one.", "The values with spin–orbit coupling rest on a further run, with no atom moved. All the others leave it out.", "The hull is built from a list of measured and predicted phases of these elements, in the same method. Most of those were relaxed by a learned potential and then loosely by DFT, which in a few left the potential's cell as it was.", "A label such as O1 counts that element's sites, in the structure's order.", "The formation energy is relative to fcc Sr (ferromagnetic in r²SCAN, unlike the real metal; the moments lower that metal by about 8 meV per Sr atom), rhombohedral Sb and O₂ molecules.", "Our list of phases has no other structure of this formula, so none was compared.", "The gap in r²SCAN is typically 20 to 30% too narrow, by our tests."], "structure": {"cell": {"a": 9.382}, "sites": [["Sr", "8c", 0.147, 0.147, 0.147], ["Sb", "12e", 0.162, 0.5, 0], ["O", "2a", 0, 0, 0], ["O", "12d", 0.3599, 0, 0], ["O", "24f", 0.0108, 0.2885, 0.6657]], "relaxed_in": "r²SCAN", "before_relaxation": {"source": "a calculated one from the Alexandria database", "space_group": "I23", "cell": {"a": 9.495}, "sites": [["Sr", "8c", 0.1463, 0.1463, 0.1463], ["Sb", "12e", 0.1618, 0.5, 0], ["O", "2a", 0, 0, 0], ["O", "12d", 0.3595, 0, 0], ["O", "24f", 0.0086, 0.2876, 0.6669]]}}, "values": {"formation_energy_eV_per_atom": -2.145, "energy_above_hull_meV_per_atom": 32, "cohesive_energy_eV_per_atom": 4.78, "band_gap_eV": 2.46, "gap_is_direct": true, "least_direct_gap_eV": 2.46, "density_g_per_cm3": 5.57, "volume_Å3_per_atom": 14.24, "magnetic_order": "none", "formation_energy_with_spin_orbit_eV_per_atom": -2.137, "band_gap_with_spin_orbit_eV": 2.46, "least_direct_gap_with_spin_orbit_eV": 2.46, "dimensions_of_bonding": 3, "is_polar": false, "nearest_neighbours_Å": {"Sb–O": 1.96, "Sr–O": 2.39}, "neighbours": {"Sr": "7 O (1 at 2.39, 3 at 2.65 and 3 at 2.79 Å) [3 more O at 3.27 Å]", "Sb": "6 O (2 at 1.96, 2 at 1.99 and 2 at 2.01 Å) [SbO₆ octahedron, angles 82 to 105°]", "O1": "4 Sr at 2.39 Å", "O2": "2 Sb at 2.01 Å (98° apart) and 2 Sr at 2.79 Å", "O3": "2 Sb at 1.96 and 1.99 Å (126° apart) and 1 Sr at 2.65 Å"}, "shortest_distances_of_other_pairs_Å": {"Sb–Sb": 3.04, "Sr–Sb": 3.59, "Sr–Sr": 3.9}, "lowest_mixture_of_other_formulas": [{"formula": "SrSb2O6", "space_group": "P-31m", "share_of_atoms": 0.621, "formation_energy_eV_per_atom": -2.081, "structure_is_from": "the Materials Project"}, {"formula": "Sr2Sb2O7", "space_group": "Imma", "share_of_atoms": 0.379, "formation_energy_eV_per_atom": -2.335, "structure_is_from": "the Materials Project"}], "energy_above_that_mixture_meV_per_atom": 32}, "notes_on_the_results": {"notes": ["Through its 7 O, Sr shares edges with 3 Sr and 3 Sb, and corners with 6 Sb. Through its 6 O, Sb shares edges with 2 Sr and 1 Sb, and corners with 4 Sr and 4 Sb (Sb–O–Sb 126°).", "No moments survive from a start with parallel spins.", "The band gap is direct, at Γ. The valence bands are as high at H, to within 0.01 eV."]}, "run_times": {"relaxation_and_ground_state": ["The learned potential PET-MAD, first guess at the structure, which DFT may not use (29 atoms): 14 s on 4 vCPUs (AMD EPYC).", "r²SCAN single point, 3 runs (29 atoms): from 14 s (3×3×3 k-mesh) to 27 s (5×5×5 k-mesh) on 4 vCPUs (AMD EPYC), summing to 64 s.", "r²SCAN relaxation (29 atoms, 3×3×3 k-mesh, 5 steps): 10 s on 16 vCPUs (AMD EPYC).", "r²SCAN single point with band energies (29 atoms, 3×3×3 k-mesh, bands at 25 k-points): 16 s on 16 vCPUs (AMD EPYC).", "r²SCAN single point with band energies (29 atoms, 3×3×3 k-mesh, bands at 13 k-points): 29 s on 4 vCPUs (AMD EPYC).", "r²SCAN+SOC single point with band energies (29 atoms, 3×3×3 k-mesh, bands at 7 k-points): 20 s on 16 vCPUs (AMD EPYC).", "Together these used 19 vCPU-minutes."]}}